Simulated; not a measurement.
{"formula": "Ag2Ga7", "space_group": "P-31m", "property": "plasma frequency and Fermi velocity", "method": {"name": "r²SCAN", "program": "The DFT code and BoltzTraP2 26.3.1", "known_error": "In our tests on 28 metals, its plasma frequencies missed the measured ones by 13% in the median and were mostly too high, most of all in the magnets Fe and FeSn, at 1.7 and 2.6 times the measured."}, "notes": ["BoltzTraP2 interpolated the bands from 3048 irreducible k-points. The sums over the Fermi surface are at 300 K, without spin–orbit coupling. The plasma frequency is Drude's, unscreened. All electrons are taken to have one mean free path λ, which isn't calculated. Correlations that make electrons heavier are left out."], "values": {"plasma_frequency_eV": 8.35, "rms_fermi_velocity_1e5_m_per_s": 11.4, "resistivity_times_mean_free_path_1e-16_ohm_m2": 8.61, "lowest_plasma_frequency_eV": 7.52, "highest_plasma_frequency_eV": 8.74, "resistivity_times_mean_free_path_along_best_axis_1e-16_ohm_m2": 8.09, "resistivity_times_mean_free_path_along_worst_axis_1e-16_ohm_m2": 9.9}, "structure": {"cell": {"a": 5.273, "c": 6.514}, "sites": [["Ag", "2c", "1/3", "2/3", 0], ["Ga", "1a", 0, 0, 0], ["Ga", "6k", 0.335, 0, 0.3352]], "relaxed_in": "r²SCAN", "starting_structure": "a calculated one from the Alexandria database"}, "ground_state": {"method": "r²SCAN", "program": "dft", "energy_above_hull_meV_per_atom": 106, "magnetic_order": "none"}, "notes_on_the_results": {"notes": ["The plasma frequency is 8.74 eV in the ab plane and 7.52 along c, with a root mean square of 8.35. On their own k-mesh, these sums have 0.36 states per eV and atom at the Fermi level.", "The resistivity times λ is 8.09 × 10⁻¹⁶ Ω m² in the ab plane and 9.90 along c, with a harmonic mean of 8.61."]}, "run_times": {"this_property": ["r²SCAN single point with band energies (9 atoms, 294 k-points, bands at 69 k-points): 17 s on 4 vCPUs (AMD EPYC).", "r²SCAN single point with band energies, 9 runs (9 atoms, 294 k-points): from 9 s (bands at 182 k-points) to 1.9 min (bands at 1,524 k-points) on 16 vCPUs, summing to 4.1 min.", "BoltzTraP2, band interpolation and Boltzmann transport, 5 runs (9 atoms, 7 bands): from 17 s (69 irreducible k-points) to 81 s (3,048 irreducible k-points) on 4 vCPUs (AMD EPYC), summing to 2.7 min.", "Together these used 78 vCPU-minutes."]}}